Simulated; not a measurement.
{"formula": "La2YMgN", "space_group": "P4/mmm", "property": "Bader charges", "method": {"name": "r²SCAN+rVV10, with Bader's analysis of the density", "program": "our DFT code", "known_error": "In our tests on over 100 crystals, our DFT code's and VASP's mean charges of an element differed by 0.01 e in the median, and by about 0.3 e at most, in perchlorates, where our DFT code's match a calculation with all the electrons."}, "notes": ["A Bader charge is not an oxidation state: in a salt it's usually smaller, and in an alloy it also counts how the atoms share the space.", "Our own script averages the atoms' charges, and gives any maximum of the density on a bond between two like atoms of a non-metal or metalloid to those atoms.", "Electrons between the atoms, as in an electride, count as an atom's unless the density has a maximum there."], "structure": {"cell": {"a": 5.226, "c": 4.77}, "sites": [["La", "2e", 0, 0.5, 0.5], ["Y", "1a", 0, 0, 0], ["Mg", "1c", 0.5, 0.5, 0], ["N", "1b", 0, 0, 0.5]], "relaxed_in": "r²SCAN+rVV10", "starting_structure": "a calculated one from the Alexandria database"}, "values": {"mean_charges_e": {"La": 0.92, "Y": 1.08, "Mg": -0.98, "N": -1.95}, "mean_basin_volumes_Å3": {"La": 28.7, "Y": 23.1, "Mg": 33.7, "N": 16.1}}, "ground_state": {"method": "r²SCAN+rVV10", "program": "our DFT code", "energy_above_hull_meV_per_atom": 108, "magnetic_order": "none"}, "run_times": {"this_property": ["Our DFT code, r²SCAN+rVV10 single point with Bader charges (5 atoms, 686 k-points): 20 s on 4 vCPUs (Intel Xeon)."]}}